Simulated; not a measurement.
{"formula": "Cu2CdSiTe2Se2", "space_group": "Fmm2", "property": "relaxed structure and formation energy", "method": {"name": "r²SCAN+rVV10", "program": "dft", "known_error": "On compounds with a large volume per atom in our tests, it missed measured formation enthalpies by 0.06 eV per atom and volumes by 1.7% on average. Its competing phases and elements may have used one too. Put on one zero, their energies agreed within 0.13 meV per atom in nine of ten, but about one magnetic run in fifty ended in another state."}, "notes": ["A learned potential took the relaxation's first steps, and DFT finished it. No distortion of lower symmetry was looked for, except any that an order of spins or orbitals brings, so the crystal may be unstable against one.", "The values with spin–orbit coupling rest on a further run, with no atom moved. All the others leave it out.", "The hull is built from a list of measured and predicted phases of these elements, in the same method. Most of those were relaxed by a learned potential and then loosely by DFT, which in a few left the potential's cell as it was.", "In our tests the cohesive energies of 22 transition metals missed by 0.4 eV per atom on average, and a compound carries its elements' errors in proportion.", "The formation energy is relative to fcc Cu, hcp Cd, diamond Si, trigonal Te and trigonal Se.", "Our list of phases has no other structure of this formula, so none was compared.", "r²SCAN+rVV10 puts Cu's and Ag's filled d levels too high, so such a compound's gap is typically 0.6 to 1.1 eV too narrow, and can close."], "caution": "Some of these results are doubtful; see the notes after them.", "values": {"formation_energy_eV_per_atom": -0.312, "energy_above_hull_meV_per_atom": 32, "cohesive_energy_eV_per_atom": 3.41, "band_gap_eV": 0.58, "gap_is_direct": true, "least_direct_gap_eV": 0.58, "density_g_per_cm3": 5.71, "volume_Å3_per_atom": 24.75, "magnetic_order": "none", "formation_energy_with_spin_orbit_eV_per_atom": -0.306, "band_gap_with_spin_orbit_eV": 0.49, "least_direct_gap_with_spin_orbit_eV": 0.49, "dimensions_of_bonding": 3, "is_polar": true, "nearest_neighbours_Å": {"Si–Se": 2.32, "Cu–Se": 2.42, "Si–Te": 2.52, "Cd–Se": 2.7}, "neighbours": {"Cu": "2 Se at 2.42 Å and 2 Te at 2.55 Å [CuSe₂Te₂ tetrahedron, angles 105 to 122°]", "Cd": "2 Se at 2.70 Å and 2 Te at 2.79 Å [CdSe₂Te₂ tetrahedron, angles 107 to 119°]", "Si": "2 Se at 2.32 Å and 2 Te at 2.52 Å [SiSe₂Te₂ tetrahedron, angles 101 to 113°]", "Te": "1 Si at 2.52 Å, 2 Cu at 2.55 Å and 1 Cd at 2.79 Å", "Se": "1 Si at 2.32 Å, 2 Cu at 2.42 Å and 1 Cd at 2.70 Å"}, "shortest_distances_of_other_pairs_Å": {"Cu–Cd": 3.92, "Cu–Si": 3.93}, "lowest_mixture_of_other_formulas": [{"formula": "Cu7Te4", "space_group": "P-3m1", "share_of_atoms": 0.367, "formation_energy_eV_per_atom": -0.071, "structure_is_from": "OQMD"}, {"formula": "SiSe2", "space_group": "P2_1/c", "share_of_atoms": 0.356, "formation_energy_eV_per_atom": -0.504, "structure_is_by_analogy": true}, {"formula": "CdTe", "space_group": "F-43m", "share_of_atoms": 0.233, "formation_energy_eV_per_atom": -0.517, "structure_is_from": "the Materials Project"}, {"formula": "Cd4SiSe6", "space_group": "Cc", "share_of_atoms": 0.023, "formation_energy_eV_per_atom": -0.682, "structure_is_from": "the Materials Project"}, {"formula": "Cu4Si", "space_group": "P2_13", "share_of_atoms": 0.021, "formation_energy_eV_per_atom": -0.088, "structure_is_from": "our own calculations"}], "energy_above_that_mixture_meV_per_atom": 32}, "structure": {"cell": {"a": 8.347, "b": 8.419, "c": 11.27}, "sites": [["Cu", "8b", 0.25, 0.25, 0], ["Cd", "4a", 0, 0, 0.2271], ["Si", "4a", 0, 0, 0.7296], ["Te", "8c", 0, 0.2308, 0.8715], ["Se", "8d", 0.2215, 0, 0.6047]], "relaxed_in": "r²SCAN+rVV10", "before_relaxation": {"source": "a calculated one from the Open Quantum Materials Database", "space_group": "Fmm2", "cell": {"a": 8.384, "b": 8.475, "c": 11.487}, "sites": [["Cu", "8b", 0.25, 0.25, 0], ["Cd", "4a", 0, 0, 0.2285], ["Si", "4a", 0, 0, 0.7295], ["Te", "8c", 0, 0.2303, 0.8712], ["Se", "8d", 0.2221, 0, 0.6045]]}}, "notes_on_the_results": {"notes": ["With a gap as narrow as this crystal's, r²SCAN+rVV10 can put the wrong valley lowest, as it does in Ge.", "Through its 2 Te and 2 Se, Cu shares corners with 4 Cu (Cu–Te/Se–Cu 110 to 120°), 4 Cd and 4 Si. Through its 2 Te and 2 Se, Cd shares corners with 8 Cu and 4 Si. Through its 2 Te and 2 Se, Si shares corners with 8 Cu and 4 Cd.", "The SiSe₂ in the mixture lies 15 meV per atom below a measured form, which is in space group Ibam (COD 2107125).", "No moments survive from a start with parallel spins.", "The band gap is direct, at Γ."]}, "run_times": {"relaxation_and_ground_state": ["The learned potential PET-MAD, first guess at the structure, which DFT may not use (8 atoms): 12 s on 4 vCPUs (AMD EPYC).", "r²SCAN+rVV10 single point, 4 runs (8 atoms): from 8 s (75 k-points) to 21 s (256 k-points) on 4 vCPUs (AMD EPYC), summing to 62 s.", "r²SCAN+rVV10 relaxation (8 atoms, 96 k-points, 7 steps): 14 s on 16 vCPUs (AMD EPYC).", "r²SCAN+rVV10 single point with band energies (8 atoms, 128 k-points, bands at 110 k-points): 10 s on 16 vCPUs (AMD EPYC).", "r²SCAN+rVV10 single point with band energies, 2 runs (8 atoms, 128 k-points): 10 s (bands at 4 k-points) and 12 s (bands at 15 k-points) on 4 vCPUs (AMD EPYC).", "r²SCAN+rVV10+SOC single point with band energies (8 atoms, 75 k-points, bands at 9 k-points): 9 s on 16 vCPUs (AMD EPYC).", "Together these used 15 vCPU-minutes."]}}